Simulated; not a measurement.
{"formula": "MgNiAu6", "space_group": "P4/mmm", "property": "optical response and colour of a metal", "method": {"name": "r²SCAN", "program": "dft", "known_error": "In our tests on 21 metals, its reflectance near 633 nm missed the measured one by 4 percentage points in the median, but by 19 to 28 in copper, TiN and AuAl₂, and in an earlier test by 38 in VN."}, "notes": ["The spectrum is that of independent particles, without local fields or spin–orbit coupling. The free electrons' damping isn't calculated, but taken as 0.1 eV. The transitions between bands are smeared by 0.1 eV, and their lifetimes, which would smooth peaks and dips, are left out.", "A reflectance is a flat surface's at normal incidence, and the colour is that of its mirror reflection in daylight. They and ε are means over polarisations. The film is free-standing and has that mean ε, and the sunlight is AM1.5G. The sphere is far smaller than the wavelength, and a value for a range is a mean over photon energy.", "r²SCAN puts the filled d bands of Au too high, so any transitions from them begin too low, in a true metal by some tenths of an eV. These are the figures of the magnetic order that is given, and can change much with that order. The plasma energy and colour can be far off if the moments are false.", "The lowest plasmon is taken as the first energy at which ε₁ rises through zero with an ε₂ under 2, or under 5 if that zero is sharp."], "caution": "The crystal's structure or ground state is in some doubt; see the notes after the results.", "structure": {"cell": {"a": 5.729, "c": 4.025}, "sites": [["Mg", "1a", 0, 0, 0], ["Ni", "1c", 0.5, 0.5, 0], ["Au", "2f", 0, 0.5, 0], ["Au", "4k", 0.2541, 0.2541, 0.5]], "relaxed_in": "r²SCAN", "starting_structure": "a calculated one from the Alexandria database"}, "values": {"unscreened_plasma_energy_of_free_electrons_eV": 5.92, "least_unscreened_plasma_energy_over_polarisations_eV": 5.69, "polarisation_of_plasmon_and_onset": "along c", "lowest_plasmon_eV": null, "interband_onset_eV": null, "reflectance_percent": {"450 nm": 54, "550 nm": 63, "633 nm": 72, "650 nm": 73}, "permittivity_at_633_nm": {"ε1": -13, "ε2": 12}, "interband_ε2": {"0.5 eV": 104, "0.75 eV": 51, "1 eV": 32, "1.25 eV": 23, "1.5 eV": 19, "2 eV": 11, "3 eV": 8.8, "5 eV": 5.0}, "plasmonic_quality_−ε1/ε2_at_633_nm": 1.1, "colour_CIELAB": {"L*": 84, "a*": 4, "b*": 9, "C*": 10}, "sunlight_absorbed_by_an_opaque_piece_percent": 27, "daylight_through_a_10_nm_film_percent": 35, "width_of_hyperbolic_range_eV": 0.0, "absorption_of_a_small_sphere_in_water_um2_per_um3": {"400 to 700 nm": 24, "700 to 1350 nm": 3.3}, "mean_interband_ε2_from_800_to_2500_nm": 39}, "ground_state": {"method": "r²SCAN", "program": "dft", "energy_above_hull_meV_per_atom": 68, "magnetic_order": "ferromagnetic", "kind_of_order_is_decided_in_this_method": false}, "notes_on_the_results": {"notes": ["The free electrons' plasma energy is 5.92 eV (5.7 across c and 6.4 along c). The plasmon is given for light polarised along c, where the crystal conducts best. That polarisation's ε₁ first rises through zero at 6.97 eV, but with an ε₂ of 3.6 that is too damped to count as a plasmon. With such a loss a zero counts only if its width is under a fifth of its energy, and this one's width is more than that energy. That polarisation has no plasmon up to 24 eV.", "For light polarised along c, the ε₂ of the transitions between bands is already over 1 at 0.3 eV, the lowest energy that is looked at, so no onset is given.", "At 633 nm, depending on the polarisation, it reflects 73% across c and 70% along c, a contrast of 3 points.", "The absorption of a small sphere of it in water has no strong, clear peak between 0.5 and 5 eV, but rises to 90 μm² per μm³ by 5 eV. The sphere's plasmon needs ε₁ near −3.5 and a small ε₂.", "From 6.75 eV to 6.97 eV, ε₁ is negative for one polarisation and positive for another. But to count as hyperbolic it has to be larger in size than ε₂ in both, and no such range is 0.05 eV wide. Within that stretch it comes nearest at 6.89 eV, where ε is 0.06 + 3.6i across c and −0.06 + 3.6i along c.", "The remaining notes are on the crystal's structure and ground state.", "The magnetic order is undecided, since the lowest states are too close to rank with confidence. DFT often gives a metal weak moments that the real one lacks, so this one's may not be real."]}, "run_times": {"this_property": ["r²SCAN single point with independent-particle optics (8 atoms, 720 k-points, 360-point k-mesh for the optics, 119 bands, k·p interpolation between the k-points, spin-polarised): 1.8 min on 4 vCPUs (AMD EPYC)."]}}